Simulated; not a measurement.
{"formula": "Ca2PtZn7", "space_group": "P-4m2", "property": "electric field gradients and quadrupole couplings", "method": {"name": "r²SCAN", "program": "dft", "known_error": "These runs use's own PAW data, which differ from the ground state's."}, "notes": ["The gradients are for atoms at rest. Vzz is the tensor's principal value of largest size. A coupling is the size of eQVzz/h, for the isotope's tabulated quadrupole moment Q (Stone, IAEA, INDC(NDS)-0833, 2021). A site's number counts its element's sites in the structure's order.", "Spin–orbit coupling is left out, which can move the gradients at and beside Pt. In our tests it moved some heavy elements' by next to nothing, and Bi's in Bi₂Se₃ by over half.", "We haven't compared a gradient at Pt with measurement, so the known error doesn't cover it."], "caution": "Some of these results are doubtful; see the notes after them.", "values": {"sites": {"Ca": {"Vzz_1e21_V_per_m2": 0.6, "asymmetry": 0.02, "isotope": "43Ca", "quadrupole_coupling_size_MHz": 0.589, "highest_NQR_line_MHz": 0.126}, "Pt": {"Vzz_1e21_V_per_m2": -4.42, "asymmetry": 0.0, "Vzz_axis": "along c"}, "Zn1": {"Vzz_1e21_V_per_m2": 1.48, "asymmetry": 0.0, "isotope": "67Zn", "quadrupole_coupling_size_MHz": 4.38, "highest_NQR_line_MHz": 1.31}, "Zn2": {"Vzz_1e21_V_per_m2": -2.52, "asymmetry": 0.0, "isotope": "67Zn", "quadrupole_coupling_size_MHz": 7.45, "highest_NQR_line_MHz": 2.23}, "Zn3": {"Vzz_1e21_V_per_m2": -2.5, "asymmetry": 0.0, "isotope": "67Zn", "quadrupole_coupling_size_MHz": 7.39, "highest_NQR_line_MHz": 2.22}, "Zn4": {"Vzz_1e21_V_per_m2": -1.93, "asymmetry": 0.26, "isotope": "67Zn", "quadrupole_coupling_size_MHz": 5.68, "highest_NQR_line_MHz": 1.68}, "Zn5": {"Vzz_1e21_V_per_m2": 4.73, "asymmetry": 0.36, "isotope": "67Zn", "quadrupole_coupling_size_MHz": 14.0, "highest_NQR_line_MHz": 4.08}}}, "structure": {"cell": {"a": 4.071, "c": 11.041}, "sites": [["Ca", "2g", 0, 0.5, 0.2493], ["Pt", "1a", 0, 0, 0], ["Zn", "1b", 0.5, 0.5, 0], ["Zn", "1c", 0.5, 0.5, 0.5], ["Zn", "1d", 0, 0, 0.5], ["Zn", "2g", 0, 0.5, 0.6386], ["Zn", "2g", 0, 0.5, 0.8628]], "relaxed_in": "r²SCAN", "starting_structure": "a calculated one from the Alexandria database"}, "ground_state": {"method": "r²SCAN", "program": "dft", "energy_above_hull_meV_per_atom": 63, "magnetic_order": "none"}, "notes_on_the_results": {"notes": ["By Löwdin's projections in the DFT code, Pt's d orbitals hold 9.35 electrons, and dxy + dx²−y² − (dxz + dyz)/2 − dz² is −0.03, with z along the axis of Vzz. These counts move charge from anions to cations, so they compare only between sites with like neighbours, and to about 0.03 electron. A positive imbalance makes Vzz more positive, but uneven p orbitals, which aren't counted, often outweigh it.", "The gradient at Pt is what is left of large parts that cancel.", "At Ca, Zn1, Zn2, Zn3, Zn4 and Zn5, a coarser mesh of k-points may change the gradient by up to a quarter, or by 0.04 × 10²¹ V/m² where it is small."]}, "run_times": {"this_property": ["r²SCAN single point with electric field gradients (10 atoms, 2,250 k-points): 74 s on 4 vCPUs (Intel Xeon).", "r²SCAN single point with electric field gradients on a coarser k-mesh as a check (10 atoms, 968 k-points): 68 s on 4 vCPUs (Intel Xeon).", "r²SCAN single point (10 atoms, 486 k-points): 43 s on 4 vCPUs (AMD EPYC).", "Together these used 12 vCPU-minutes."]}}